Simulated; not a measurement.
{"material": "TiN(001) on Ta₂O₅(110) (B-type pentoxide structure)", "family": "metal films on oxides and halides", "design": {"metal": "TiN(001)", "substrate": "Ta2O5(110)"}, "interface": "TiN(001) on Ta₂O₅(110) (B-type pentoxide structure)", "metal_structure": "rock salt", "model": "A clean film on a clean face, at 0 K. It is strained to a common cell with at least six of its atoms to a layer, and never to a smaller one or a multiple of that, even where the two lattices match, so it usually meets the face at many different sites. The work of adhesion is the work to part them, or twice the metal's surface energy if that is less. The contact angle follows from it by the Young–Dupré equation.", "method": "r²SCAN+rVV10 with PAW at 450 eV, in the DFT code. The learned potential PET-MAD searched for the face's reconstruction and the film's placing, and DFT relaxed the lowest that it found, with the ceramic's lower half held and the film's outer layers rigid. There is no dipole correction. Each material's crystal and surface energy, and an insulator's band edges, were calculated once beforehand, and aren't among this design's timed runs.", "check_against_measurements": {"summary": "The work of adhesion was compared with published wetting, mostly read at second hand (Harding 1970, Ogino 1973, Li 1992, Gladkikh 2015, and others). Nearly all is of liquid drops, whose works were divided by 0.78, the median ratio of the liquids' measured tensions to the calculated surface energies. On 46 pairs, changes were 0.73 J/m² off, against 0.84 for predicting none, but changes of substrate alone were no better than predicting none, and Fe, Co and Ni on silica came out about 1 J/m² too low. So the least change is supported only for a change of metal. A single contact angle, fitted to all pairs, does better, at 0.60. Pairs that reacted in the laboratory were left out, though some are allowed here, such as Ti on MgO. The angle was not scored, and the height and the barrier are unchecked. Three pairs that were found later, on Y₂O₃ and BaTiO₃, were missed by 0.4 to 0.6 J/m², and leave those figures nearly as they are. Only 16 of the listed crystals were compared, so the rest are unchecked, as are films of Sb, Bi and compounds.", "properties": {"work of adhesion": {"bar": "missed, with an error in a change of 0.73 J/m² where at most 0.45 was allowed, and 73% of signs right where 80% were needed", "least_change_taken_as_resolved": "0.8 J/m²"}}, "failed": {"a work of adhesion's change between two substrates": "an error in a change of 0.68 J/m², against a bar of 0.45 and 0.60 for predicting no change"}}, "warnings": ["A barrier below about 1 eV may be no barrier at all, since r²SCAN's Fermi level stops near its own conduction edge, which lies up to 0.8 eV below HSE06's.", "There is no Hubbard U, and no spin unless the metal is a magnet, so electrons that pass to the oxide's cations are poorly described.", "The film is perfectly ordered, and none of its elements is let gather at a face. Its contact angle is only formal."], "work_of_adhesion_J_per_m2": 1.28, "work_to_part_J_per_m2": 1.28, "work_to_part_before_sides_relax_J_per_m2": 2.51, "work_to_part_by_PET_MAD_J_per_m2": 0.81, "given_back_as_sides_relax_J_per_m2": {"film": 0.39, "ceramic": 0.84}, "contact_angle_degrees": 106, "metal_surface_energy_J_per_m2": 1.78, "ceramic_surface_energy_mean_of_both_faces_J_per_m2": 1.43, "first_layer_above_highest_ceramic_atom_angstrom": 2.03, "first_layer_to_nearest_ceramic_atom": {"N–O": {"least_angstrom": 2.49, "mean_angstrom": 2.82, "film_atoms": 12, "film_atoms_near_the_least": 6, "near_means_within_angstrom": 0.35}, "N–Ta": {"least_angstrom": 2.02, "mean_angstrom": 3.3, "film_atoms": 12, "film_atoms_near_the_least": 2, "near_means_within_angstrom": 0.35}, "Ti–O": {"least_angstrom": 2.06, "mean_angstrom": 2.54, "film_atoms": 12, "film_atoms_near_the_least": 8, "near_means_within_angstrom": 0.35}, "Ti–Ta": {"least_angstrom": 2.86, "mean_angstrom": 3.3, "film_atoms": 12, "film_atoms_near_the_least": 8, "near_means_within_angstrom": 0.35}}, "in_the_top_angstrom_of_a_cell_of_the_bare_face": "2 O and 1 Ta", "area_angstrom2": 110.0, "film_principal_strains": [0.0678, -0.0382], "angle_as_laid_between_film_shortest_in_plane_bond_and_face_shortest_repeat_degrees": 0.0, "k_mesh": [4, 2, 1], "electron_barrier_with_HSE06_edges_eV": 0.99, "ceramic_HSE06_gap_on_its_mesh_eV": 4.79, "barrier_range_over_the_middle_atoms_eV": 0.94, "barrier_definition": "The bulk's HSE06 conduction edge, lined up on the electrostatic potential at the slab's middle atoms, less the slab's r²SCAN+rVV10 Fermi level. The range is the span of those atoms' line-ups. That span is between single sites of a thin, relaxed slab, and isn't the mean's error. In 173 test designs the innermost atoms alone moved the mean by at most about 0.25 eV.", "bulk_HSE06_and_r2SCAN_edges_seconds_on_16_CPUs": 100, "crystals": ["Ta₂O₅ is indexed in C2/c, with a = 12.782 Å, b = 4.846 Å, c = 5.512 Å, β = 104.2°, as DFT relaxed it. It started from the Crystallography Open Database's entry 1528678, of Nb2O5, which PET-MAD relaxed first."], "structure_relaxed_by_PET_MAD": {"cell_angstrom": [[-1.569, 6.652, 0.0], [-14.968, -6.652, 0.0], [0.0, 0.0, 27.683]], "elements": ["O", "O", "O", "Ta", "Ta", "Ta", "O", "O", "O", "O", "O", "O", "O", "O", "O", "Ta", "Ta", "Ta", "O", "O", "O", "O", "O", "O", "Ta", "Ta", "Ta", "O", "O", "O", "O", "O", "O", "O", "O", "O", "Ta", "Ta", "Ta", "O", "O", "O", "O", "O", "O", "Ta", "Ta", "Ta", "O", "O", "O", "O", "O", "O", "O", "O", "O", "Ta", "Ta", "Ta", "O", "O", "O", "O", "O", "O", "Ta", "Ta", "Ta", "O", "O", "O", "O", "O", "O", "O", "O", "O", "Ta", "Ta", "Ta", "O", "O", "O", "Ti", "Ti", "Ti", "Ti", "Ti", "Ti", "Ti", "Ti", "Ti", "Ti", "Ti", "Ti", "N", "N", "N", "N", "N", "N", "N", "N", "N", "N", "N", "N", "Ti", "Ti", "Ti", "Ti", "Ti", "Ti", "Ti", "Ti", "Ti", "Ti", "Ti", "Ti", "N", "N", "N", "N", "N", "N", "N", "N", "N", "N", "N", "N", "Ti", "Ti", "Ti", "Ti", "Ti", "Ti", "Ti", "Ti", "Ti", "Ti", "Ti", "Ti", "N", "N", "N", "N", "N", "N", "N", "N", "N", "N", "N", "N", "Ti", "Ti", "Ti", "Ti", "Ti", "Ti", "Ti", "Ti", "Ti", "Ti", "Ti", "Ti", "N", "N", "N", "N", "N", "N", "N", "N", "N", "N", "N", "N"], "positions_angstrom": [[-9.73, -2.025, 5.5], [-5.786, 4.627, 5.5], [-15.242, -2.025, 5.5], [-9.242, -3.819, 6.097], [-5.298, 2.833, 6.097], [-14.754, -3.819, 6.097], [-10.748, 0.993, 5.628], [-5.236, 0.993, 5.628], [-14.692, -5.659, 5.628], [-8.3, 0.576, 6.55], [-2.788, 0.576, 6.55], [-13.812, 0.576, 6.55], [-9.126, 3.075, 6.663], [-3.614, 3.075, 6.663], [-13.07, -3.577, 6.663], [-9.948, -0.536, 6.748], [-4.436, -0.536, 6.748], [-15.46, -0.536, 6.748], [-6.466, 2.713, 7.479], [-0.954, 2.713, 7.479], [-10.41, -3.94, 7.479], [-5.951, -1.152, 7.644], [-2.007, 5.5, 7.644], [-11.463, -1.152, 7.644], [-8.13, 1.831, 7.968], [-2.618, 1.831, 7.968], [-12.074, -4.821, 7.968], [-8.76, -1.448, 8.106], [-4.816, 5.204, 8.106], [-14.272, -1.448, 8.106], [-9.932, 0.964, 8.439], [-4.42, 0.964, 8.439], [-13.876, -5.688, 8.439], [-7.142, 0.627, 9.082], [-1.63, 0.627, 9.082], [-12.654, 0.627, 9.082], [-7.254, -1.483, 9.203], [-3.31, 5.169, 9.203], [-12.766, -1.483, 9.203], [-8.459, 3.295, 9.241], [-2.947, 3.295, 9.241], [-12.403, -3.357, 9.241], [-9.396, -3.7, 10.388], [-5.596, 3.096, 10.251], [-15.261, -3.763, 10.357], [-10.838, 1.115, 10.21], [-5.412, 1.264, 10.1], [-14.792, -5.574, 10.282], [-5.457, -0.941, 10.145], [-1.526, 5.602, 10.415], [-10.867, -1.125, 10.218], [-8.084, -1.353, 10.999], [-4.276, 5.342, 10.985], [-13.709, -1.458, 10.96], [-9.287, 1.019, 11.245], [-3.809, 1.217, 11.068], [-13.267, -5.416, 11.492], [-9.928, -2.138, 11.444], [-6.2, 4.599, 11.349], [-15.764, -2.381, 11.703], [-6.552, 0.888, 11.663], [-1.146, 0.826, 11.793], [-12.01, 0.519, 11.679], [-7.733, 3.618, 11.914], [-2.384, 3.708, 12.501], [-11.344, -3.246, 12.011], [-8.054, 0.185, 12.506], [-2.828, 0.316, 12.422], [-13.401, -0.402, 12.596], [-8.611, -3.199, 13.74], [-5.759, 3.535, 13.689], [-14.657, -3.591, 12.859], [-9.687, -0.972, 12.92], [-4.475, -0.762, 12.672], [-15.238, -0.997, 12.965], [-6.918, -1.03, 13.733], [-3.726, 5.627, 13.812], [-12.765, -1.923, 13.601], [-6.808, -3.018, 13.695], [-3.889, 3.616, 13.792], [-12.825, -3.912, 12.932], [-8.216, 1.569, 13.83], [-3.59, 1.643, 13.737], [-11.879, -5.448, 13.748], [-5.745, 7.971, 15.838], [-3.792, 5.956, 15.851], [-3.398, 10.384, 16.048], [-8.006, 5.963, 15.799], [-7.611, 10.332, 15.855], [-12.128, 5.962, 15.96], [-10.388, 3.56, 15.819], [-9.934, 8.006, 15.877], [-14.36, 3.9, 15.759], [-12.598, 1.413, 15.841], [-16.597, 1.46, 16.026], [-16.308, 5.937, 16.002], [-3.645, 8.123, 15.913], [-1.763, 5.931, 15.904], [-16.411, 3.732, 15.874], [-5.918, 5.881, 15.823], [-5.499, 10.313, 15.78], [-10.106, 5.903, 15.895], [-8.163, 3.654, 15.745], [-7.819, 8.062, 15.844], [-12.337, 3.721, 15.82], [-12.04, 8.079, 15.838], [-14.613, 1.452, 15.964], [-14.216, 5.988, 15.899], [-5.611, 10.345, 17.931], [-3.727, 8.069, 17.984], [-1.815, 5.895, 18.014], [-7.833, 8.085, 17.937], [-5.933, 5.88, 17.934], [-11.991, 8.136, 17.962], [-10.055, 5.9, 17.966], [-8.157, 3.666, 17.91], [-14.206, 5.917, 17.993], [-12.32, 3.658, 17.954], [-16.392, 3.723, 18.001], [-14.523, 1.532, 17.998], [-5.771, 8.098, 17.926], [-3.866, 5.891, 17.95], [-3.523, 10.334, 17.989], [-7.999, 5.881, 17.909], [-7.67, 10.314, 17.926], [-12.134, 5.906, 17.944], [-10.241, 3.67, 17.914], [-9.909, 8.109, 17.941], [-14.357, 3.712, 17.933], [-12.48, 1.478, 17.93], [-16.606, 1.479, 17.987], [-16.272, 5.926, 17.982], [-5.768, 8.121, 20.07], [-3.867, 5.903, 20.07], [-3.534, 10.338, 20.07], [-8.001, 5.903, 20.07], [-7.668, 10.338, 20.07], [-12.135, 5.903, 20.07], [-10.234, 3.686, 20.07], [-9.902, 8.121, 20.07], [-14.368, 3.686, 20.07], [-12.467, 1.469, 20.07], [-16.602, 1.469, 20.07], [-16.269, 5.903, 20.07], [-3.7, 8.121, 20.07], [-1.8, 5.903, 20.07], [-16.435, 3.686, 20.07], [-5.934, 5.903, 20.07], [-5.601, 10.338, 20.07], [-10.068, 5.903, 20.07], [-8.167, 3.686, 20.07], [-7.835, 8.121, 20.07], [-12.301, 3.686, 20.07], [-11.969, 8.121, 20.07], [-14.534, 1.469, 20.07], [-14.202, 5.903, 20.07], [-5.601, 10.338, 22.183], [-3.7, 8.121, 22.183], [-1.8, 5.903, 22.183], [-7.834, 8.121, 22.183], [-5.934, 5.903, 22.183], [-11.969, 8.121, 22.183], [-10.068, 5.903, 22.183], [-8.167, 3.686, 22.183], [-14.202, 5.903, 22.183], [-12.301, 3.686, 22.183], [-16.435, 3.686, 22.183], [-14.534, 1.468, 22.183], [-5.768, 8.121, 22.183], [-3.867, 5.903, 22.183], [-3.534, 10.338, 22.183], [-8.001, 5.903, 22.183], [-7.668, 10.338, 22.183], [-12.135, 5.903, 22.183], [-10.234, 3.686, 22.183], [-9.902, 8.121, 22.183], [-14.368, 3.686, 22.183], [-12.467, 1.469, 22.183], [-16.602, 1.469, 22.183], [-16.269, 5.903, 22.183]]}, "structure_relaxed_by_DFT": {"cell_angstrom": [[-1.569, 6.652, 0.0], [-14.968, -6.652, 0.0], [0.0, 0.0, 27.683]], "elements": ["O", "O", "O", "Ta", "Ta", "Ta", "O", "O", "O", "O", "O", "O", "O", "O", "O", "Ta", "Ta", "Ta", "O", "O", "O", "O", "O", "O", "Ta", "Ta", "Ta", "O", "O", "O", "O", "O", "O", "O", "O", "O", "Ta", "Ta", "Ta", "O", "O", "O", "O", "O", "O", "Ta", "Ta", "Ta", "O", "O", "O", "O", "O", "O", "O", "O", "O", "Ta", "Ta", "Ta", "O", "O", "O", "O", "O", "O", "Ta", "Ta", "Ta", "O", "O", "O", "O", "O", "O", "O", "O", "O", "Ta", "Ta", "Ta", "O", "O", "O", "Ti", "Ti", "Ti", "Ti", "Ti", "Ti", "Ti", "Ti", "Ti", "Ti", "Ti", "Ti", "N", "N", "N", "N", "N", "N", "N", "N", "N", "N", "N", "N", "Ti", "Ti", "Ti", "Ti", "Ti", "Ti", "Ti", "Ti", "Ti", "Ti", "Ti", "Ti", "N", "N", "N", "N", "N", "N", "N", "N", "N", "N", "N", "N", "Ti", "Ti", "Ti", "Ti", "Ti", "Ti", "Ti", "Ti", "Ti", "Ti", "Ti", "Ti", "N", "N", "N", "N", "N", "N", "N", "N", "N", "N", "N", "N", "Ti", "Ti", "Ti", "Ti", "Ti", "Ti", "Ti", "Ti", "Ti", "Ti", "Ti", "Ti", "N", "N", "N", "N", "N", "N", "N", "N", "N", "N", "N", "N"], "positions_angstrom": [[-9.73, -2.025, 5.5], [-5.786, 4.627, 5.5], [-15.242, -2.025, 5.5], [-9.242, -3.819, 6.097], [-5.298, 2.833, 6.097], [-14.754, -3.819, 6.097], [-10.748, 0.993, 5.628], [-5.236, 0.993, 5.628], [-14.692, -5.659, 5.628], [-8.3, 0.576, 6.55], [-2.788, 0.576, 6.55], [-13.812, 0.576, 6.55], [-9.126, 3.075, 6.663], [-3.614, 3.075, 6.663], [-13.07, -3.577, 6.663], [-9.948, -0.536, 6.748], [-4.436, -0.536, 6.748], [-15.46, -0.536, 6.748], [-6.466, 2.713, 7.479], [-0.954, 2.713, 7.479], [-10.41, -3.94, 7.479], [-5.951, -1.152, 7.644], [-2.007, 5.5, 7.644], [-11.463, -1.152, 7.644], [-8.13, 1.831, 7.968], [-2.618, 1.831, 7.968], [-12.074, -4.821, 7.968], [-8.76, -1.448, 8.106], [-4.816, 5.204, 8.106], [-14.272, -1.448, 8.106], [-9.932, 0.964, 8.439], [-4.42, 0.964, 8.439], [-13.876, -5.688, 8.439], [-7.142, 0.627, 9.082], [-1.63, 0.627, 9.082], [-12.654, 0.627, 9.082], [-7.254, -1.483, 9.203], [-3.31, 5.169, 9.203], [-12.766, -1.483, 9.203], [-8.459, 3.295, 9.241], [-2.947, 3.295, 9.241], [-12.403, -3.357, 9.241], [-9.414, -3.678, 10.374], [-5.586, 3.087, 10.249], [-15.206, -3.754, 10.292], [-10.853, 1.135, 10.229], [-5.406, 1.252, 10.132], [-14.785, -5.58, 10.311], [-5.473, -0.97, 10.172], [-1.531, 5.597, 10.352], [-10.891, -1.132, 10.242], [-8.108, -1.329, 10.971], [-4.269, 5.339, 10.955], [-13.729, -1.45, 10.913], [-9.282, 1.04, 11.195], [-3.777, 1.21, 11.015], [-13.26, -5.492, 11.476], [-9.938, -2.139, 11.493], [-6.186, 4.569, 11.405], [-15.741, -2.385, 11.627], [-6.554, 0.916, 11.657], [-1.131, 0.847, 11.768], [-12.035, 0.574, 11.658], [-7.752, 3.62, 11.88], [-2.36, 3.67, 12.368], [-11.353, -3.231, 12.029], [-8.067, 0.202, 12.502], [-2.824, 0.335, 12.436], [-13.475, -0.329, 12.551], [-8.724, -3.168, 13.563], [-5.709, 3.593, 13.528], [-14.657, -3.583, 12.815], [-9.725, -0.889, 12.917], [-4.481, -0.702, 12.648], [-15.277, -1.02, 12.92], [-6.972, -1.009, 13.651], [-3.698, 5.639, 13.722], [-12.812, -1.85, 13.574], [-6.921, -3.008, 13.632], [-3.808, 3.636, 13.722], [-12.835, -3.834, 13.001], [-8.281, 1.605, 13.763], [-3.59, 1.645, 13.68], [-11.903, -5.453, 13.741], [-5.792, 7.911, 15.75], [-3.826, 5.958, 15.78], [-3.426, 10.466, 15.903], [-8.061, 5.977, 15.729], [-7.607, 10.459, 15.679], [-12.158, 6.033, 15.853], [-10.443, 3.545, 15.769], [-9.951, 8.036, 15.812], [-14.391, 3.918, 15.642], [-12.636, 1.431, 15.759], [-16.652, 1.393, 15.93], [-16.323, 5.962, 15.925], [-3.685, 8.122, 15.856], [-1.793, 5.939, 15.819], [-16.445, 3.762, 15.81], [-5.954, 5.871, 15.725], [-5.561, 10.31, 15.731], [-10.142, 5.937, 15.837], [-8.216, 3.67, 15.652], [-7.845, 8.066, 15.777], [-12.383, 3.733, 15.751], [-12.064, 8.121, 15.758], [-14.659, 1.448, 15.913], [-14.246, 6.023, 15.85], [-5.644, 10.346, 17.784], [-3.766, 8.158, 17.894], [-1.85, 5.876, 17.931], [-7.856, 8.16, 17.855], [-5.971, 5.847, 17.87], [-12.028, 8.185, 17.878], [-10.091, 5.885, 17.878], [-8.199, 3.677, 17.792], [-14.235, 5.887, 17.917], [-12.354, 3.695, 17.876], [-16.43, 3.707, 17.925], [-14.56, 1.62, 17.906], [-5.81, 8.102, 17.821], [-3.898, 5.92, 17.86], [-3.559, 10.351, 17.883], [-8.031, 5.908, 17.816], [-7.711, 10.333, 17.817], [-12.17, 5.939, 17.842], [-10.282, 3.694, 17.834], [-9.946, 8.117, 17.858], [-14.395, 3.736, 17.84], [-12.521, 1.492, 17.836], [-16.647, 1.47, 17.882], [-16.305, 5.934, 17.887], [-5.805, 8.133, 19.976], [-3.904, 5.916, 19.976], [-3.572, 10.351, 19.976], [-8.038, 5.916, 19.976], [-7.706, 10.351, 19.976], [-12.172, 5.916, 19.976], [-10.272, 3.698, 19.976], [-9.939, 8.133, 19.976], [-14.406, 3.698, 19.976], [-12.505, 1.481, 19.976], [-16.639, 1.481, 19.976], [-16.307, 5.916, 19.976], [-3.738, 8.133, 19.976], [-1.837, 5.916, 19.976], [-16.473, 3.698, 19.976], [-5.971, 5.916, 19.976], [-5.639, 10.351, 19.976], [-10.105, 5.916, 19.976], [-8.204, 3.698, 19.976], [-7.872, 8.133, 19.976], [-12.339, 3.698, 19.976], [-12.006, 8.133, 19.976], [-14.572, 1.481, 19.976], [-14.24, 5.916, 19.976], [-5.639, 10.351, 22.089], [-3.738, 8.133, 22.089], [-1.837, 5.916, 22.089], [-7.872, 8.133, 22.089], [-5.971, 5.916, 22.089], [-12.006, 8.133, 22.089], [-10.105, 5.916, 22.089], [-8.204, 3.698, 22.089], [-14.24, 5.916, 22.089], [-12.339, 3.698, 22.089], [-16.473, 3.698, 22.089], [-14.572, 1.481, 22.089], [-5.805, 8.133, 22.089], [-3.904, 5.916, 22.089], [-3.572, 10.351, 22.089], [-8.038, 5.916, 22.089], [-7.706, 10.351, 22.089], [-12.172, 5.916, 22.089], [-10.272, 3.698, 22.089], [-9.939, 8.133, 22.089], [-14.406, 3.698, 22.089], [-12.505, 1.481, 22.089], [-16.639, 1.481, 22.089], [-16.307, 5.916, 22.089]]}, "run_times": ["search of a film's placings with PET-MAD (180 atoms): 360 s on 16 vCPUs (AMD EPYC).", "r²SCAN+rVV10 relaxation of a slab, 5 runs (84 to 180 atoms): 96 to 768 s each on 16 vCPUs (AMD EPYC).", "r²SCAN+rVV10 levels of a slab (180 atoms): 128 s on 16 vCPUs (AMD EPYC)."]}